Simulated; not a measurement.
{"formula": "Zn4Si2O7(OH)2·H2O", "space_group": "Imm2", "property": "formation and cohesive energy", "units": {"formation energy": "eV per atom", "cohesive energy": "eV per atom"}, "notes": ["The measured volume is a single paper's, mostly at room temperature, and other papers' can differ from it by 1 or 2%.", "These energies are for 0 K, without zero-point motion, and without spin–orbit coupling unless their method names it.", "The starting structure is a measured one from the Crystallography Open Database, with 20 atoms in the primitive cell.", "A method without structure_from relaxed the crystal itself. Its time sums all of its runs on this crystal, with any search of magnetic orders. A method with structure_from starts from that ground state, whose runs its time leaves out, and so does one with relaxed_again_from, which then relaxes the crystal by its own method. Runs on elements and free atoms, which many crystals share, are mostly left out too. Machines differ, so like runs' times can differ severalfold. K-points are counted before symmetry."], "calculated": {"the local density approximation": [{"method": "LDA", "program": "our DFT code", "notes": ["Its PAW files were made for PBE, and in tests two programs' LDA formation energies typically differed by 0.01 eV per atom, and by 0.02 in oxides."], "values": {"formation energy": -1.987}, "volume_above_measured_percent": -4.6, "vCPU_hours": 0.19, "longest_run": "Our DFT code, LDA relaxation (20 atoms, 45 k-points, 14 steps): 62 s on 4 vCPUs (AMD EPYC)"}], "GGAs": [{"method": "BLYP", "program": "our DFT code", "values": {"formation energy": -1.773}, "volume_above_measured_percent": 7.0, "vCPU_hours": 0.18, "longest_run": "Our DFT code, BLYP relaxation (20 atoms, 45 k-points, 15 steps): 78 s on 4 vCPUs (AMD EPYC)"}, {"method": "PBE", "program": "our DFT code", "values": {"formation energy": -1.72}, "volume_above_measured_percent": 4.2, "vCPU_hours": 0.23, "longest_run": "Our DFT code, PBE relaxation (20 atoms, 45 k-points, 11 steps): 2.0 min on 4 vCPUs (Intel Xeon)"}, {"method": "PBEsol", "program": "our DFT code", "values": {"formation energy": -1.776}, "volume_above_measured_percent": -0.3, "vCPU_hours": 0.2, "longest_run": "Our DFT code, PBEsol relaxation (20 atoms, 45 k-points, 12 steps): 85 s on 4 vCPUs (Intel Xeon)"}, {"method": "revPBE", "program": "our DFT code", "values": {"formation energy": -1.61}, "volume_above_measured_percent": 7.4, "vCPU_hours": 0.22, "longest_run": "Our DFT code, revPBE relaxation (20 atoms, 45 k-points, 13 steps): 97 s on 4 vCPUs (AMD EPYC)"}, {"method": "RPBE", "program": "our DFT code", "values": {"formation energy": -1.61}, "volume_above_measured_percent": 8.4, "vCPU_hours": 0.28, "longest_run": "Our DFT code, RPBE relaxation (20 atoms, 45 k-points, 13 steps): 2.6 min on 4 vCPUs (Intel Xeon)"}], "GGAs with dispersion forces": [{"method": "BEEF-vdW", "program": "VASP 6.6.1", "values": {"formation energy": -1.721}, "volume_above_measured_percent": 5.7}, {"method": "optB86b-vdW", "program": "VASP 6.6.1", "values": {"formation energy": -1.796}, "volume_above_measured_percent": 1.4}, {"method": "optB88-vdW", "program": "VASP 6.6.1", "values": {"formation energy": -1.843}, "volume_above_measured_percent": 2.1}, {"method": "PBE+D3", "program": "our DFT code", "values": {"formation energy": -1.73}, "volume_above_measured_percent": 1.7, "vCPU_hours": 0.19, "longest_run": "Our DFT code, PBE+D3 relaxation (20 atoms, 45 k-points, 12 steps): 90 s on 4 vCPUs (Intel Xeon)"}, {"method": "rev-vdW-DF2", "program": "VASP 6.6.1", "values": {"formation energy": -1.794}, "volume_above_measured_percent": 1.8}, {"method": "revPBE+D3", "program": "our DFT code", "values": {"formation energy": -1.626}, "volume_above_measured_percent": 2.2, "vCPU_hours": 0.24, "longest_run": "Our DFT code, revPBE+D3 relaxation (20 atoms, 45 k-points, 12 steps): 2.2 min on 4 vCPUs (Intel Xeon)"}, {"method": "rVV10", "program": "VASP 6.6.1", "values": {"formation energy": -1.805}, "volume_above_measured_percent": 3.4}, {"method": "vdW-DF-cx", "program": "VASP 6.6.1", "values": {"formation energy": -1.755}, "volume_above_measured_percent": 0.8}, {"method": "vdW-DF2", "program": "VASP 6.6.1", "values": {"formation energy": -1.843}, "volume_above_measured_percent": 7.6}, {"method": "vdW-DF3-opt2", "program": "VASP 6.6.1", "values": {"formation energy": -1.821}, "volume_above_measured_percent": 1.1}], "meta-GGAs": [{"method": "LAK", "program": "VASP 6.6.1", "values": {"formation energy": -1.944}, "volume_above_measured_percent": 1.7}, {"method": "MS2", "program": "VASP 6.6.1", "values": {"formation energy": -1.709}, "volume_above_measured_percent": 0.1}, {"method": "revTPSS", "program": "VASP 6.6.1", "notes": ["In our tests this functional took one or more elements, which it isn't run on, to energies that seem too low by over 0.1 eV per atom. A compound could do the same."], "values": {"formation energy": -1.647}, "volume_above_measured_percent": 2.6}, {"method": "r²SCAN", "program": "our DFT code", "values": {"formation energy": -1.884, "cohesive energy": 4.53}, "volume_above_measured_percent": 0.1, "vCPU_hours": 0.35, "longest_run": "Our DFT code, r²SCAN relaxation (20 atoms, 45 k-points, 8 steps): 1.9 min on 4 vCPUs (Intel Xeon)"}, {"method": "r²SCAN", "program": "VASP 6.6.1", "values": {"formation energy": -1.88, "cohesive energy": 4.51}, "volume_above_measured_percent": 0.2}, {"method": "r²SCAN+D3", "program": "our DFT code", "values": {"formation energy": -1.891}, "volume_above_measured_percent": -1.0, "vCPU_hours": 0.26, "longest_run": "Our DFT code, r²SCAN+D3 relaxation (20 atoms, 45 k-points, 10 steps): 78 s on 4 vCPUs (AMD EPYC)"}, {"method": "r²SCAN+D4", "program": "our DFT code", "values": {"formation energy": -1.906}, "volume_above_measured_percent": -0.9, "vCPU_hours": 0.27, "longest_run": "Our DFT code, r²SCAN+D4 relaxation (20 atoms, 45 k-points, 10 steps): 1.7 min on 4 vCPUs (AMD EPYC)"}, {"method": "r²SCAN+rVV10", "program": "our DFT code", "values": {"formation energy": -1.905, "cohesive energy": 4.62}, "volume_above_measured_percent": -1.1, "vCPU_hours": 0.54, "longest_run": "Our DFT code, r²SCAN+rVV10 relaxation (20 atoms, 45 k-points, 9 steps): 60 s on 16 vCPUs (Intel Xeon)"}, {"method": "SCAN", "program": "VASP 6.6.1", "values": {"formation energy": -1.882}, "volume_above_measured_percent": -0.7}], "hybrid functionals": [{"method": "B3LYP", "program": "our DFT code", "values": {"formation energy": -1.905}, "volume_above_measured_percent": 3.7, "vCPU_hours": 1.6, "longest_run": "Our DFT code, B3LYP relaxation (20 atoms, 3×3×3 k-mesh, 9 steps): 4.3 min on 16 vCPUs (Intel Xeon)"}, {"method": "HSE06", "program": "our DFT code", "values": {"formation energy": -1.835}, "volume_above_measured_percent": 1.5, "vCPU_hours": 1.6, "longest_run": "Our DFT code, HSE06 relaxation (20 atoms, 3×3×3 k-mesh, 8 steps): 3.4 min on 16 vCPUs (AMD EPYC)"}, {"method": "HSE06+D3", "program": "our DFT code", "values": {"formation energy": -1.831}, "volume_above_measured_percent": -0.8, "vCPU_hours": 1.3, "longest_run": "Our DFT code, HSE06+D3 relaxation (20 atoms, 3×3×3 k-mesh, 6 steps): 1.9 min on 16 vCPUs (AMD EPYC)"}, {"method": "HSEsol", "program": "our DFT code", "values": {"formation energy": -1.887}, "volume_above_measured_percent": -1.6, "vCPU_hours": 1.1, "longest_run": "Our DFT code, HSEsol relaxation (20 atoms, 3×3×3 k-mesh, 5 steps): 2.5 min on 16 vCPUs (Intel Xeon)"}, {"method": "PBE0", "program": "our DFT code", "values": {"formation energy": -1.841}, "volume_above_measured_percent": 1.4, "vCPU_hours": 1.9, "longest_run": "Our DFT code, PBE0 relaxation (20 atoms, 3×3×3 k-mesh, 8 steps): 3.2 min on 16 vCPUs (AMD EPYC)"}, {"method": "r²SCAN0", "program": "our DFT code", "values": {"formation energy": -1.957}, "volume_above_measured_percent": -1.0, "vCPU_hours": 1.4, "longest_run": "Our DFT code, r²SCAN0 relaxation (20 atoms, 3×3×3 k-mesh, 7 steps): 2.6 min on 16 vCPUs (Intel Xeon)"}, {"method": "r²SCANh", "program": "our DFT code", "values": {"formation energy": -1.914}, "volume_above_measured_percent": -0.4, "vCPU_hours": 1.0, "longest_run": "Our DFT code, r²SCANh relaxation (20 atoms, 3×3×3 k-mesh, 6 steps): 2.0 min on 16 vCPUs (AMD EPYC)"}]}, "without_a_value": [{"methods": ["AM05 in VASP"], "why": "It ran, and gave no value of this that we count. Its report says: Elemental O couldn't be calculated in AM05, so there is no formation energy."}, {"methods": ["OFR2 in VASP"], "why": "Our set-up doesn't run it."}]}